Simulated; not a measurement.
{"material": "Au2Bi", "space_group": "Fd-3m (227)", "method": "Plane-wave PAW DFT in our DFT code, on a perfect, fully ordered crystal, which may really be disordered, or stable only at another pressure or temperature. The main method, r²SCAN, relaxed it at 0 K within its space group, and searched its primitive cell for a lower electronic or magnetic state. Its Fermi surface is in r²SCAN, PBEsol, LAK (the meta-GGA of Lebeda, Aschebrock and Kümmel), HSE06 and r²SCAN with spin–orbit coupling, all from that structure and any moments, with no further search. Spin–orbit coupling is left out unless it's named. The interpolated bands were cut into sheets at a row of energies, for a thermal mean at 295 K, and Chambers's formula was summed over the electrons' semiclassical orbits on them, without magnetic breakdown. Except in any section on phonons, the scattering isn't calculated. Every state is assumed to have either the same mean free path λ or the same relaxation time, whose size then cancels from the weak-field Hall coefficient. In r²SCAN, LAK and HSE06 the sheets are the program's coarser ones, since the run with the usual ones failed. The Hall tensors for assumed scattering in r²SCAN, LAK and HSE06, at 295 K, and any bands' parts of them, come instead from further runs, in which our own code summed the weak-field limit of Chambers's formula over the sheets' triangles, with no orbits. Those sheets were cut at the usual accuracy, though in r²SCAN and LAK without the program's optional refinement.", "definitions": "The Hall tensor R is that of E = (R B) × J, and is negative for electrons. Its mean is a third of its trace. The Hall density is 1/|eR|, from that mean, and counts the carriers only for a single round pocket. ρλ is the resistivity times an equal path, and its mean is that of the mean conductivity. The Hall mobility is the size of the mean R over the mean resistivity, so in an anisotropic metal it mixes directions. It's left out where the anisotropy is extreme, or puts it above the mobility for every choice of axes. The ballistic conductance is per area of the named plane. x lies along a, y in the plane of a and b, and z at right angles to both.", "tests": "Our tests, as shares of a Hall tensor's largest component (or of 0.5e-10 m³/C, if that is more), for assumed scattering: in the main method, finer meshes and sheets moved about 4,000 metals' tensors at 0 K by a median 0.3%, about one in 100 by over 10%, and the worst by 56%. Our own sum over the triangles stands in for the orbits where the usual sheets failed, where ρλ differs over tenfold between directions, or where the tensors at 0 and 295 K lie very far apart. In PBEsol, VASP with BoltzTraP2 repeated 131 cells of up to 8 atoms within a median 2.5% for equal paths and 5% for equal times, though a tenth were over about 20% off, and the worst 73%. The finer settings moved the mean transverse magnetoresistance at 100 T nm by a median 0.3% of itself and up to 20%, where it's over 0.001%. HSE06's k-mesh is twice as coarse as the others', and neither it nor the phonons' meshes were tested.", "lab_check": "Our Hall coefficients missed their lab check, which was fixed beforehand for equal paths. In 15 nonmagnetic compounds at room temperature, two of them silicides and none an aluminide, the main method's differed from the measured ones by a median 59%, with one sign wrong, and 5 of 14 elements' signs were wrong too. For equal times the compounds' differed by 57%, with no sign wrong. With the phonons' own scattering they differed by 39%, with no sign wrong, in the 14 that gave a value. Most of the measurements are of films or were read off figures, and three doubtful ones were left out. Other studies of three of our worst misses, which we looked for only afterwards, differ from those used by up to tenfold and lie nearer to ours, so these figures may overstate our errors up to twofold.", "series": ["Crystals in Fd-3m with 4 Au and 2 X in the primitive cell: Hall coefficients"], "doubts": ["Some of these results are doubtful; see the notes after them."], "with_the_phonons'_scattering": "Its phonons weren't calculated, so its stability is unchecked too.", "Hall_coefficient_at_295_K_for_assumed_scattering_1e-10_m3_C": {"r²SCAN": {"equal_mean_free_paths": 0.269, "equal_relaxation_times": 0.879}, "PBEsol": {"equal_mean_free_paths": 2.32, "equal_relaxation_times": 1.81}, "LAK": {"equal_mean_free_paths": 0.422, "equal_relaxation_times": 0.648}, "HSE06": {"equal_mean_free_paths": -0.019, "equal_relaxation_times": 0.119}, "r²SCAN with spin–orbit coupling": {"equal_mean_free_paths": 3.11, "equal_relaxation_times": 4.42}}, "its_mean_for_equal_paths": {"sign": "It's within 0.05e-10 m³/C of zero in at least one method, so its sign is unsure.", "range_across_methods_1e-10_m3_C": 3.13, "as_percent_of_their_mean_size": 250.0}, "from_that_mean": {"r²SCAN": {"sign": "as of holes", "Hall_density_1e22_per_cm3": 23.2, "Hall_density_per_atom": 4.99, "Hall_mobility_for_each_nm_of_path_cm2_V_s": 0.119}, "PBEsol": {"sign": "as of holes", "Hall_density_1e22_per_cm3": 2.69, "Hall_density_per_atom": 0.58, "Hall_mobility_for_each_nm_of_path_cm2_V_s": 0.942}, "LAK": {"sign": "as of holes", "Hall_density_1e22_per_cm3": 14.8, "Hall_density_per_atom": 3.18, "Hall_mobility_for_each_nm_of_path_cm2_V_s": 0.196}, "r²SCAN with spin–orbit coupling": {"sign": "as of holes", "Hall_density_1e22_per_cm3": 2.01, "Hall_density_per_atom": 0.432, "Hall_mobility_for_each_nm_of_path_cm2_V_s": 1.33}}, "by_band_in_r²SCAN_for_equal_paths": {"about": "The bands near the Fermi level, upwards in energy, but for those with next to no part. Two that a screw axis sticks together on a face of the zone count as one.", "bands": [{"percent_of_the_conductivity": 52.1, "part_of_the_mean_Hall_coefficient_1e-10_m3_C": 9.13}, {"percent_of_the_conductivity": 44.1, "part_of_the_mean_Hall_coefficient_1e-10_m3_C": -5.69}, {"percent_of_the_conductivity": 3.8, "part_of_the_mean_Hall_coefficient_1e-10_m3_C": -3.14}, {"percent_of_the_conductivity": 0.0, "part_of_the_mean_Hall_coefficient_1e-10_m3_C": -0.03}]}, "magnetoresistance": {"about": "The rise of the resistivity in a field, in % and to no finer than 0.001, for equal paths. It depends only on the field times the path. A mean is over fields and currents along x, y and z. These values have no lab check.", "transverse_mean": {"r²SCAN": {"100 T nm": 2.5, "1000 T nm": 69.0}, "PBEsol": {"100 T nm": 2.2, "1000 T nm": 64.0}, "LAK": {"100 T nm": 2.5, "1000 T nm": 72.0}, "HSE06": {"100 T nm": 2.5, "1000 T nm": 68.0}, "r²SCAN with spin–orbit coupling": {"100 T nm": 1.5, "1000 T nm": 64.0}}, "longitudinal_mean": {"r²SCAN": {"100 T nm": 1.1, "1000 T nm": 9.8}, "PBEsol": {"100 T nm": 0.9, "1000 T nm": 7.2}, "LAK": {"100 T nm": 1.1, "1000 T nm": 11.0}, "HSE06": {"100 T nm": 1.1, "1000 T nm": 11.0}, "r²SCAN with spin–orbit coupling": {"100 T nm": 0.37, "1000 T nm": 9.6}}}, "Fermi_surface": {"r²SCAN": {"rho_lambda_1e-16_ohm_m2": 22.7, "mean_speed_1e5_m_s": 9.09, "ballistic_conductance_1e15_S_m2": {"(001)": 0.319, "(110)": 0.334, "(111)": 0.331}}, "PBEsol": {"rho_lambda_1e-16_ohm_m2": 24.6, "mean_speed_1e5_m_s": 8.58, "ballistic_conductance_1e15_S_m2": {"(001)": 0.292, "(110)": 0.308, "(111)": 0.307}}, "LAK": {"rho_lambda_1e-16_ohm_m2": 21.5, "mean_speed_1e5_m_s": 9.25, "ballistic_conductance_1e15_S_m2": {"(001)": 0.337, "(110)": 0.351, "(111)": 0.348}}, "HSE06": {"rho_lambda_1e-16_ohm_m2": 21.9, "mean_speed_1e5_m_s": 10.1, "ballistic_conductance_1e15_S_m2": {"(001)": 0.332, "(110)": 0.346, "(111)": 0.343}}, "r²SCAN with spin–orbit coupling": {"rho_lambda_1e-16_ohm_m2": 23.4, "mean_speed_1e5_m_s": 7.69, "ballistic_conductance_1e15_S_m2": {"(001)": 0.311, "(110)": 0.322, "(111)": 0.319}}}, "at_0_K": {"Hall_coefficient_1e-10_m3_C": {"r²SCAN": {"equal_mean_free_paths": 0.207, "equal_relaxation_times": 0.874}}, "largest_change_of_a_component_with_finer_meshes_and_sheets_in_r²SCAN": {"equal_mean_free_paths": {"1e-10_m3_C": 0.002, "percent_of_the_largest_component": 1.1}, "equal_relaxation_times": {"1e-10_m3_C": 0.006, "percent_of_the_largest_component": 0.7}}}, "copper_calculated_likewise": {"Hall_coefficient_at_295_K_1e-10_m3_C": {"with_the_phonons'_scattering": {"r²SCAN": -0.399, "PBEsol": -0.389, "RPBE": -0.477}, "equal_mean_free_paths": {"r²SCAN": -0.357, "PBEsol": -0.358, "LAK": -0.35, "HSE06": -0.375}, "equal_relaxation_times": {"r²SCAN": -0.452, "PBEsol": -0.453, "LAK": -0.444, "HSE06": -0.472}}, "transverse_magnetoresistance_at_100_T_nm_percent": {"r²SCAN": 0.027, "PBEsol": 0.027, "LAK": 0.027, "HSE06": 0.028}}, "structure_in_r²SCAN": {"conventional_cell": {"lengths_A": [8.0256, 8.0256, 8.0256], "angles_deg": [90.0, 90.0, 90.0]}, "primitive_vectors_A": [[0.0, 4.0128, 4.0128], [4.0128, 0.0, 4.0128], [4.0128, 4.0128, 0.0]], "fractional_sites": [["Au", 0.625, 0.625, 0.625], ["Au", 0.625, 0.625, 0.125], ["Au", 0.625, 0.125, 0.625], ["Au", 0.125, 0.625, 0.625], ["Bi", 0.0, 0.0, 0.0], ["Bi", 0.25, 0.25, 0.25]]}, "notes_on_the_results": {"doubts": ["In r²SCAN its bands' parts of the mean Hall coefficient for equal paths nearly cancel, so unequal scattering could change even its sign."]}, "run_times": ["r²SCAN relaxation of the crystal, with a search for lower electronic states, in our DFT code (6 atoms): 41 s on 32 vCPUs (Intel Xeon).", "r²SCAN Fermi sheets at 295 K, with their orbits in a magnetic field, in our DFT code, in which at least one calculation stopped for want of memory: 49 s on 16 vCPUs (AMD EPYC).", "r²SCAN Fermi sheets at 295 K, with their orbits in a magnetic field, in our DFT code (6 atoms): 57 s on 16 vCPUs (AMD EPYC).", "r²SCAN Fermi sheets at 0 K, with their orbits in a magnetic field, in our DFT code, 2 runs (6 atoms): 21 to 30 s each on 16 vCPUs (AMD EPYC, Intel Xeon).", "PBEsol Fermi sheets at 295 K, with their orbits in a magnetic field, in our DFT code (6 atoms): 241 s on 16 vCPUs (Intel Xeon).", "LAK Fermi sheets at 295 K, with their orbits in a magnetic field, in our DFT code, in which at least one calculation stopped for want of memory: 93 s on 16 vCPUs (Intel Xeon).", "LAK Fermi sheets at 295 K, with their orbits in a magnetic field, in our DFT code (6 atoms): 45 s on 16 vCPUs (Intel Xeon).", "HSE06 Fermi sheets at 295 K, with their orbits in a magnetic field, in our DFT code, in which at least one calculation stopped for want of memory: 80 s on 16 vCPUs (Intel Xeon).", "HSE06 Fermi sheets at 295 K, with their orbits in a magnetic field, in our DFT code (6 atoms): 110 s on 16 vCPUs (Intel Xeon).", "r²SCAN with spin–orbit coupling Fermi sheets at 295 K, with their orbits in a magnetic field, in our DFT code (6 atoms): 109 s on 16 vCPUs (Intel Xeon).", "r²SCAN Fermi sheets at 295 K, for the sum over their triangles, in our DFT code (6 atoms): 50 s on 16 vCPUs (Intel Xeon).", "LAK Fermi sheets at 295 K, for the sum over their triangles, in our DFT code (6 atoms): 57 s on 16 vCPUs (Intel Xeon).", "HSE06 Fermi sheets at 295 K, for the sum over their triangles, in our DFT code, 2 runs (6 atoms): 67 to 377 s each on 16 vCPUs (Intel Xeon)."]}